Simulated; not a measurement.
{"formula": "Na2SnSe3", "space_group": "P2_1/c", "property": "refractive index and optical absorption", "method": {"name": "r²SCAN+rVV10 by independent particles, moved to HSE06's gap, without excitons, local fields, phonons or spin–orbit coupling", "program": "dft", "known_error": "In our tests on 54 crystals with direct gaps over 1.2 eV, it missed the refractive index measured below the gap by 3% on average, while Abbe numbers were about a quarter too high, and absorption near the edge was often only half the measured."}, "notes": ["The onsets share the error of HSE06's gap. In our tests on 150 semiconductors to which it gave 1 to 4 eV, HSE06 missed the measured gap by 0.3 eV on average, and was up to about 1 eV too narrow in ionic ones.", "The remaining notes are on the crystal's structure and ground state.", "The gap in r²SCAN+rVV10 is typically 20 to 30% too narrow, by our tests."], "caution": "Some of these results are doubtful; see the notes after them.", "structure": {"cell": {"a": 7.199, "b": 16.111, "c": 6.136, "beta": 112.83}, "sites": [["Na", "4e", 0.05, 0.165, 0.0113], ["Na", "4e", 0.2621, 0.5253, 0.1769], ["Sn", "4e", 0.4568, 0.1647, 0.6283], ["Se", "4e", 0.089, 0.1446, 0.5328], ["Se", "4e", 0.3011, 0.5508, 0.6787], ["Se", "4e", 0.4836, 0.6814, 0.259]], "relaxed_in": "r²SCAN+rVV10", "starting_structure": "a calculated one from the Materials Project"}, "values": {"refractive_index_at_long_wavelengths": 2.34, "electronic_permittivity": 5.48, "refractive_index_at_589_nm": 2.57, "refractive_index_at_589_nm_by_polarisation": {"nearly perpendicular to the ab plane": 2.49, "at 4° from a": 2.6, "along b": 2.61}, "birefringence_at_long_wavelengths": 0.111, "birefringence_at_589_nm": 0.114, "abbe_number": null, "onset_of_direct_absorption_at_1_per_μm_eV": 2.39, "onset_above_band_gap_eV": 0.09, "onset_of_direct_absorption_at_10_per_μm_eV": 2.94, "direct_absorption_at_589_nm_per_μm": 0, "efficiency_of_an_ideal_solar_cell_0.5_μm_thick_by_direct_absorption_percent": 14.0}, "ground_state": {"method": "r²SCAN+rVV10", "program": "dft", "energy_above_hull_meV_per_atom": 28, "magnetic_order": "none"}, "notes_on_the_results": {"notes": ["Every transition is moved up by 0.50 eV, which makes the least direct gap 2.30 eV, as in HSE06. That is also its band gap.", "The transition across r²SCAN+rVV10's least direct gap, at Γ, is allowed: its Kane energy 2|p|²/m is 1.81 eV, as a mean over polarisations.", "Some polarisation reaches 1 per μm at 2.31 eV, and at 2.68 eV all of them do, a spread of 0.36 eV. The first polarisation lies along c and the last perpendicular to the bc plane, 89° apart.", "Up to 9 eV, the mean ε₂, smoothed by 0.1 eV, has peaks of 4.5 at 3.5 eV, 7.8 at 5.4 eV and 8.2 at 6.1 eV.", "The mean index rises by 0.2662 from 656 to 486 nm, for an Abbe number of 5.9, which doesn't count, since the crystal absorbs at or near those wavelengths.", "Sunlight (AM1.5G) offers 9.0 mA/cm² above the band gap of 2.30 eV, of which a film 500 nm thick on a mirror, with no reflection at its front, absorbs 7.6. With only the radiative loss of a perfect absorber with that gap, a film's efficiency would be 14.0%.", "Spin–orbit coupling, which is left out, narrows the least direct gap by 0.07 eV, and may move the onsets by as much.", "The remaining notes are on the crystal's structure and ground state.", "The crystal lies 28 meV per atom above another structure of this formula, one built by analogy with a form of Li₂SnS₃, in space group C2/c."]}, "run_times": {"this_property": ["HSE06 single point with band energies (24 atoms, 18 k-points, bands at 8 k-points): 70 s on 32 vCPUs (AMD EPYC).", "r²SCAN+rVV10 single point with independent-particle optics (24 atoms, 24 k-points, 12-point k-mesh for the optics, 277 bands, k·p interpolation between the k-points): 90 s on 16 vCPUs (Intel Xeon).", "r²SCAN+rVV10 single point with independent-particle optics (24 atoms, 24 k-points, 1 k-point for the optics, 44 empty bands): 44 s on 16 vCPUs (Intel Xeon).", "Together these used 73 vCPU-minutes."]}}